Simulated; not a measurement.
{"formula": "La3Pt4Cu2", "space_group": "C2/m", "property": "electric field gradients and quadrupole couplings", "method": {"name": "r²SCAN", "program": "dft", "known_error": "These runs use's own PAW data, which differ from the ground state's."}, "notes": ["The gradients are for atoms at rest. Vzz is the tensor's principal value of largest size. A coupling is the size of eQVzz/h, for the isotope's tabulated quadrupole moment Q (Stone, IAEA, INDC(NDS)-0833, 2021). A site's number counts its element's sites in the structure's order.", "Spin–orbit coupling is left out, which can move the gradients at and beside Pt. In our tests it moved some heavy elements' by next to nothing, and Bi's in Bi₂Se₃ by over half."], "caution": "Some of these results are doubtful; see the notes after them.", "values": {"sites": {"La1": {"Vzz_1e21_V_per_m2": -3.36, "asymmetry": 0.87, "isotope": "139La", "quadrupole_coupling_size_MHz": 16.7, "highest_NQR_line_MHz": 3.3}, "La2": {"Vzz_1e21_V_per_m2": -3.05, "asymmetry": 0.5, "isotope": "139La", "quadrupole_coupling_size_MHz": 15.2, "highest_NQR_line_MHz": 3.17}, "Pt1": {"Vzz_1e21_V_per_m2": 24.5, "asymmetry": 0.06, "Vzz_axis": "at 89° to its shortest bond (to Cu)"}, "Pt2": {"Vzz_1e21_V_per_m2": 25.1, "asymmetry": 0.33, "Vzz_axis": "at 86° to its shortest bond (to Cu)"}, "Cu": {"Vzz_1e21_V_per_m2": 7.42, "asymmetry": 0.04, "isotope": "63Cu", "quadrupole_coupling_size_MHz": 39.5, "highest_NQR_line_MHz": 19.7}}}, "structure": {"cell": {"a": 11.035, "b": 4.371, "c": 8.643, "beta": 108.98}, "sites": [["La", "2a", 0, 0, 0], ["La", "4i", 0.3352, 0, 0.3281], ["Pt", "4i", 0.0637, 0, 0.3879], ["Pt", "4i", 0.288, 0, 0.9346], ["Cu", "4i", 0.3859, 0, 0.7139]], "relaxed_in": "r²SCAN", "starting_structure": "a calculated one from the Alexandria database"}, "ground_state": {"method": "r²SCAN", "program": "dft", "energy_above_hull_meV_per_atom": 52, "magnetic_order": "none"}, "notes_on_the_results": {"notes": ["By Löwdin's projections in the DFT code, Pt1's d orbitals hold 9.14 electrons, and dxy + dx²−y² − (dxz + dyz)/2 − dz² is −0.04, with z along the axis of Vzz; Pt2's d orbitals hold 9.10 electrons, and dxy + dx²−y² − (dxz + dyz)/2 − dz² is −0.04, with z along the axis of Vzz. These counts move charge from anions to cations, so they compare only between sites with like neighbours, and to about 0.03 electron. A positive imbalance makes Vzz more positive, but uneven p orbitals, which aren't counted, often outweigh it.", "The gradient at Pt1 and Pt2 is what is left of large parts that cancel.", "At La1, La2 and Cu, a coarser mesh of k-points may change the gradient by up to a quarter, or by 0.04 × 10²¹ V/m² where it is small.", "We haven't compared a gradient at Pt1 and Pt2 with measurement, so the known error doesn't cover it.", "Where the asymmetry is near 1, Vzz's sign and axis say little."]}, "run_times": {"this_property": ["r²SCAN single point with electric field gradients (9 atoms, 2,304 k-points): 58 s on 16 vCPUs (Intel Xeon).", "r²SCAN single point with electric field gradients on a coarser k-mesh as a check (9 atoms, 972 k-points): 58 s on 4 vCPUs (Intel Xeon).", "r²SCAN single point (9 atoms, 480 k-points): 19 s on 16 vCPUs (AMD EPYC).", "Together these used 24 vCPU-minutes."]}}